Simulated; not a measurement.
{"material": "amorphous SiO₂/largely crystalline HfO₂ with an oxide layer of 50% B and 50% Ra", "family": "dipole layers between amorphous silica and largely crystalline hafnia", "design": {"dopant": "Ra", "codopant": "B", "share": 50}, "added_cations_1e14_per_cm2": {"B": 3.63, "Ra": 3.63}, "method": "Learned potentials made this structure. NEP89 quenched the two films, and PET-MAD relaxed them, and then, with every mass set to 25 u, melted the middle of the stack at 5000 K, held it at 3200 K for 4.5 ps, cooled it to 1400 K in 9 ps and then to 100 K, and relaxed it. r²SCAN at 500 eV (PAW, Γ point, dipole correction) then relaxed it for up to 12 steps, towards 0.12 eV/Å. Atoms tagged 0 stayed where the potentials put them, and those tagged 2 moved as one body. The undoped stacks' and crystalline oxides' values were calculated beforehand in the DFT code, with the same PAW files. A threshold shift is the vacuum step of a blank, which is the same stack with a layer of HfO₂, less this stack's.", "check_against_measurements": "This method missed its check: for six elements, differences between mean shifts were 0.32 V off, where 0.25 was allowed and predicting no change gives 0.44. That supports a large change's direction, and not its size. The other quantities are unchecked. No measured shift was compared for B. No measured shift was compared for Ra.", "limits": "There is no silicon channel, gate metal or fixed charge, and the layer was put at the interface by hand. The potentials have no explicit long-range electrostatics. PET-MAD's energies favour large dipoles more than r²SCAN's do, so it probably exaggerates differences between layers. The slab's free faces can set its gap. The melt's height is fixed by an assumed volume for each oxide, which the added thickness mostly repeats.", "note": "This is one small glass. Its step scatters from glass to glass by 0.6 to 1.2 V, depending on the layer, so only the mean of many is a prediction. A state's shares are as the DFT code divides it among the atoms, and another division would give other shares.", "zero_of_the_shifts": "The blank only adds HfO₂ to HfO₂, which should shift nothing, yet its vacuum step lies 0.26 ± 0.05 V from that of the stack with no layer, for an unknown cause. So the zero of these shifts is unsure by about that much, and those from the blank were mostly more negative than the measured ones.", "threshold_shift_of_all_cells_V": {"mean": -0.933, "standard_error": 0.08, "cells": 128, "mean_from_the_stack_with_no_layer": -0.669}, "r2SCAN": {"vacuum_step_hafnia_less_silica_eV": -0.328, "slab_gap_eV": 3.886, "highest_filled_state_shares": {"O": 0.93, "Si": 0.0, "Hf": 0.05, "B": 0.0, "Ra": 0.02}, "lowest_empty_state_shares": {"O": 0.64, "Si": 0.09, "Hf": 0.09, "B": 0.05, "Ra": 0.13}, "threshold_shift_V": -1.087, "largest_force_left_eV_per_angstrom": 0.609, "dopants": {"B": {"effective_coordination_number": 2.94, "oxygen_bond_angstrom": 1.367, "share_of_its_oxygens_on_Si": 0.45, "share_of_its_oxygens_on_Hf": 0.45}, "Ra": {"effective_coordination_number": 5.45, "oxygen_bond_angstrom": 2.818, "share_of_its_oxygens_on_Si": 0.33, "share_of_its_oxygens_on_Hf": 0.61}}, "Si_O_Si_bridges": 44, "oxygens_on_one_Si": 8, "O_O_bonds": 0}, "structure_from_the_learned_potentials": {"cell_angstrom": [10.5, 10.5, 29.0], "elements": "O O O O O Si Si O Si Si Si O Si Si O O O Si O Si Si O O Si Si Si O O O O O Si O O O O O O O O Si O O O Si O O O O O O O O Si O O O Si Si O Si Si Si O Si O Si O O O O O Hf O O O Hf O Hf O O O O O O O Hf O O O Hf Hf O O O O Hf O O O O O O Hf Hf O Hf O Hf O O Hf O O Hf Hf O O Hf O Hf O Hf O Hf O Hf O O Hf O Hf O O Hf O O O O O O O Hf Hf B O O Ra O O O B O O B Ra O B O Ra Ra O", "tags": "101011000000111100101101001100010011001110100001010111001011010010110110211222221212112212212221212111111112222111222112211211122212121221211211111111111111111111", "positions_angstrom": [[9.348, 7.599, 9.949], [6.463, 9.793, 5.16], [8.369, 4.49, 13.045], [7.145, 3.904, 5.541], [7.472, 1.172, 14.293], [9.327, 0.756, 8.891], [5.062, 9.721, 5.998], [4.737, 3.018, 6.084], [2.286, 0.317, 6.078], [1.471, 7.931, 7.347], [6.609, 5.971, 8.433], [3.157, 4.156, 7.814], [3.092, 4.039, 11.772], [8.719, 3.424, 11.809], [1.236, 8.113, 8.953], [3.554, 4.889, 13.001], [5.326, 6.929, 8.059], [5.747, 4.28, 6.276], [0.507, 9.569, 14.0], [3.699, 2.698, 7.274], [0.129, 8.608, 10.018], [2.402, 4.837, 10.466], [3.79, 0.089, 5.442], [6.867, 1.181, 12.814], [8.681, 3.822, 6.109], [6.807, 9.943, 8.427], [9.956, 10.022, 9.664], [5.049, 9.106, 12.001], [4.597, 8.189, 5.888], [6.177, 4.528, 7.827], [0.676, 4.201, 8.453], [3.793, 1.989, 9.95], [8.748, 3.639, 7.729], [8.982, 10.395, 5.221], [7.451, 2.421, 11.895], [7.102, 6.068, 10.0], [1.889, 9.407, 6.789], [8.011, 6.479, 7.712], [9.855, 2.096, 9.607], [7.688, 0.741, 8.894], [2.134, 3.995, 9.098], [4.516, 2.015, 8.493], [4.268, 3.122, 11.023], [9.978, 0.842, 7.437], [9.97, 1.032, 5.821], [5.452, 10.163, 7.537], [8.366, 7.775, 5.398], [2.253, 2.426, 9.59], [2.732, 6.909, 7.094], [0.862, 8.812, 11.46], [0.962, 0.732, 5.214], [10.125, 5.76, 14.144], [3.87, 0.53, 10.639], [1.16, 9.949, 12.599], [9.45, 2.54, 5.462], [2.49, 1.681, 6.951], [7.346, 7.796, 11.846], [7.912, 9.303, 5.739], [6.539, 9.095, 11.366], [6.474, 9.103, 9.755], [9.066, 6.73, 6.453], [8.265, 6.847, 10.876], [4.341, 6.862, 6.749], [4.889, 5.607, 5.844], [4.197, 10.488, 12.132], [9.337, 5.275, 5.771], [9.724, 3.598, 9.011], [7.35, 10.348, 11.991], [0.046, 7.358, 6.783], [10.134, 2.889, 12.352], [8.997, 4.212, 10.379], [7.828, 9.237, 7.373], [9.606, 9.438, 22.3], [1.569, 6.021, 19.74], [3.927, 4.242, 18.216], [0.219, 0.688, 22.021], [6.938, 7.688, 23.391], [5.786, 2.438, 23.83], [4.347, 2.436, 22.311], [2.978, 9.43, 23.773], [9.34, 2.381, 20.196], [0.534, 5.939, 23.836], [1.572, 9.451, 20.055], [5.787, 5.942, 23.83], [3.966, 7.757, 18.016], [6.782, 2.399, 19.789], [6.939, 4.189, 23.396], [2.977, 5.933, 23.784], [4.096, 9.398, 20.129], [0.22, 4.186, 22.024], [9.604, 2.438, 22.303], [2.68, 7.724, 19.71], [2.941, 0.687, 21.825], [5.467, 4.186, 22.014], [2.978, 2.429, 23.789], [9.326, 9.458, 20.22], [9.605, 5.938, 22.299], [4.029, 2.44, 20.108], [0.535, 2.436, 23.84], [1.264, 0.669, 18.132], [6.492, 4.249, 18.117], [6.571, 0.596, 17.967], [6.458, 7.677, 18.238], [5.255, 2.408, 18.26], [0.127, 6.105, 18.153], [4.074, 6.019, 20.145], [0.084, 9.512, 18.677], [5.468, 7.684, 22.005], [4.35, 5.934, 22.31], [2.944, 7.674, 21.825], [8.226, 2.442, 23.768], [7.934, 7.664, 19.673], [9.354, 5.797, 16.431], [6.851, 5.895, 19.978], [1.687, 7.684, 23.41], [1.685, 4.183, 23.416], [8.194, 4.188, 21.811], [5.157, 8.862, 16.322], [5.366, 5.849, 18.561], [8.194, 0.692, 21.811], [6.935, 0.689, 23.394], [9.366, 5.88, 19.821], [2.705, 0.738, 19.716], [8.226, 9.439, 23.761], [2.587, 4.199, 19.702], [1.072, 4.148, 18.13], [7.891, 0.697, 19.668], [2.942, 4.176, 21.832], [0.536, 9.436, 23.837], [4.351, 9.435, 22.302], [1.519, 2.44, 19.981], [1.687, 0.684, 23.412], [1.996, 2.905, 12.37], [0.222, 7.689, 22.016], [7.938, 4.115, 19.632], [5.787, 9.438, 23.824], [8.226, 5.942, 23.763], [5.237, 2.705, 16.33], [8.197, 7.686, 21.808], [6.823, 9.468, 19.942], [9.263, 7.962, 18.118], [5.465, 0.688, 22.009], [0.048, 2.372, 18.57], [5.361, 9.536, 18.504], [0.821, 2.226, 12.196], [9.271, 0.606, 18.138], [2.826, 10.066, 12.906], [3.219, 4.049, 15.405], [9.013, 3.571, 17.991], [1.115, 6.088, 15.991], [0.762, 0.888, 11.995], [4.814, 7.636, 16.816], [5.202, 1.063, 12.872], [1.274, 7.901, 18.047], [10.349, 5.866, 15.514], [2.244, 8.472, 15.44], [4.026, 0.653, 18.189], [9.256, 5.557, 13.122], [5.007, 6.364, 16.419], [7.62, 3.512, 15.71], [7.792, 9.393, 15.565], [9.311, 6.326, 12.027]]}, "structure_after_r2SCAN": {"cell_angstrom": [10.5, 10.5, 29.0], "elements": "O O O O O Si Si O Si Si Si O Si Si O O O Si O Si Si O O Si Si Si O O O O O Si O O O O O O O O Si O O O Si O O O O O O O O Si O O O Si Si O Si Si Si O Si O Si O O O O O Hf O O O Hf O Hf O O O O O O O Hf O O O Hf Hf O O O O Hf O O O O O O Hf Hf O Hf O Hf O O Hf O O Hf Hf O O Hf O Hf O Hf O Hf O Hf O O Hf O Hf O O Hf O O O O O O O Hf Hf B O O Ra O O O B O O B Ra O B O Ra Ra O", "tags": "101011000000111100101101001100010011001110100001010111001011010010110110211222221212112212212221212111111112222111222112211211122212121221211211111111111111111111", "positions_angstrom": [[9.347, 7.677, 9.901], [6.463, 9.793, 5.16], [8.545, 4.5, 12.963], [7.145, 3.904, 5.541], [7.749, 1.001, 14.042], [9.336, 0.76, 8.9], [5.062, 9.721, 5.998], [4.737, 3.018, 6.084], [2.286, 0.317, 6.078], [1.471, 7.931, 7.347], [6.609, 5.971, 8.433], [3.157, 4.156, 7.814], [3.063, 4.005, 11.772], [8.81, 3.427, 11.737], [1.253, 8.112, 8.946], [3.446, 4.926, 12.983], [5.326, 6.929, 8.059], [5.747, 4.28, 6.276], [0.673, 9.135, 14.032], [3.699, 2.698, 7.274], [0.168, 8.64, 10.024], [2.346, 4.798, 10.481], [3.79, 0.089, 5.442], [7.003, 1.113, 12.656], [8.681, 3.822, 6.109], [6.807, 9.943, 8.427], [10.03, 10.071, 9.682], [5.072, 9.071, 11.949], [4.597, 8.189, 5.888], [6.177, 4.528, 7.827], [0.676, 4.201, 8.453], [3.805, 1.991, 9.954], [8.748, 3.639, 7.729], [8.982, 10.395, 5.221], [7.543, 2.432, 11.806], [7.119, 6.064, 9.984], [1.889, 9.407, 6.789], [8.011, 6.479, 7.712], [9.844, 2.114, 9.594], [7.696, 0.723, 8.908], [2.126, 3.976, 9.096], [4.516, 2.015, 8.493], [4.274, 3.156, 10.997], [9.978, 0.842, 7.437], [9.97, 1.032, 5.821], [5.452, 10.163, 7.537], [8.366, 7.775, 5.398], [2.261, 2.407, 9.575], [2.732, 6.909, 7.094], [0.966, 8.833, 11.424], [0.962, 0.732, 5.214], [10.473, 5.698, 13.851], [3.906, 0.534, 10.624], [1.241, 9.819, 12.729], [9.45, 2.54, 5.462], [2.49, 1.681, 6.951], [7.359, 7.776, 11.804], [7.912, 9.303, 5.739], [6.544, 9.047, 11.279], [6.444, 9.005, 9.67], [9.066, 6.73, 6.453], [8.3, 6.863, 10.828], [4.341, 6.862, 6.749], [4.889, 5.607, 5.844], [4.259, 10.481, 12.113], [9.337, 5.275, 5.771], [9.729, 3.612, 8.997], [7.379, 10.351, 11.699], [0.046, 7.358, 6.783], [10.279, 2.936, 12.157], [9.023, 4.268, 10.324], [7.828, 9.237, 7.373], [9.839, 8.521, 21.905], [1.798, 5.098, 19.377], [4.148, 3.346, 17.868], [0.452, -0.229, 21.626], [7.171, 6.77, 22.996], [6.02, 1.52, 23.436], [4.58, 1.519, 21.916], [3.211, 8.512, 23.378], [9.587, 1.463, 19.797], [0.767, 5.021, 23.441], [1.812, 8.558, 19.68], [6.02, 5.024, 23.436], [4.224, 6.747, 17.653], [7.041, 1.449, 19.424], [7.172, 3.271, 23.001], [3.21, 5.015, 23.389], [4.345, 8.442, 19.724], [0.453, 3.269, 21.629], [9.837, 1.521, 21.908], [2.918, 6.82, 19.314], [3.174, -0.231, 21.43], [5.7, 3.269, 21.62], [3.211, 1.511, 23.394], [9.585, 8.568, 19.81], [9.838, 5.021, 21.904], [4.258, 1.528, 19.727], [0.768, 1.518, 23.445], [1.503, -0.201, 17.77], [6.686, 3.337, 17.835], [6.812, -0.339, 17.576], [6.718, 6.72, 17.867], [5.514, 1.466, 17.898], [0.403, 5.235, 17.797], [4.29, 5.106, 19.796], [0.374, 8.595, 18.272], [5.701, 6.767, 21.61], [4.583, 5.017, 21.915], [3.177, 6.757, 21.43], [8.459, 1.524, 23.373], [8.184, 6.741, 19.276], [9.694, 4.909, 16.02], [7.088, 4.989, 19.645], [1.92, 6.766, 23.015], [1.918, 3.266, 23.021], [8.428, 3.271, 21.416], [5.332, 7.881, 15.928], [5.583, 4.956, 18.256], [8.427, -0.225, 21.416], [7.168, -0.229, 22.999], [9.606, 4.953, 19.446], [2.933, -0.162, 19.324], [8.459, 8.521, 23.366], [2.804, 3.282, 19.324], [1.336, 3.228, 17.702], [8.143, -0.236, 19.271], [3.175, 3.258, 21.437], [0.769, 8.518, 23.443], [4.584, 8.517, 21.907], [1.74, 1.543, 19.601], [1.92, -0.233, 23.017], [2.114, 2.737, 12.363], [0.456, 6.771, 21.621], [8.177, 3.191, 19.252], [6.02, 8.521, 23.429], [8.46, 5.024, 23.368], [5.428, 1.785, 16.007], [8.43, 6.768, 21.414], [7.065, 8.541, 19.528], [9.546, 7.012, 17.761], [5.698, -0.229, 21.614], [0.274, 1.488, 18.17], [5.594, 8.583, 18.081], [0.881, 2.139, 12.255], [9.507, -0.316, 17.701], [2.909, 10.063, 12.899], [3.363, 3.177, 15.298], [9.224, 2.68, 17.592], [1.458, 5.281, 15.656], [0.675, 0.801, 12.375], [5.003, 6.66, 16.412], [5.33, 1.037, 12.779], [1.55, 6.985, 17.708], [10.695, 5.238, 15.177], [2.736, 7.255, 14.352], [4.28, -0.283, 17.843], [9.479, 5.531, 12.963], [5.229, 5.379, 16.031], [7.567, 3.34, 15.404], [8.257, 9.278, 15.338], [9.396, 6.376, 11.929]]}, "run_times": ["melt and quench of 2 cells with the learned potential PET-MAD, 64 runs (162 atoms): 3,363 to 5,382 s each on 4 vCPUs (AMD EPYC).", "r²SCAN relaxation, 128 runs (162 atoms): 277 to 1,927 s each on 16 vCPUs (AMD EPYC, Intel Xeon).", "HSE06 single point, 4 runs (162 atoms): 402 to 919 s each on 16 vCPUs (AMD EPYC, Intel Xeon)."]}